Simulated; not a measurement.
{"formula": "Os2Si3", "space_group": "Pbcn", "property": "relaxed structure and ground state", "method": {"name": "PBE", "program": "dft", "in_general": "The crystal is relaxed with density functional theory in a plane-wave PAW code, using PBE, a GGA functional, with spin. DFT starts from a learned potential's guess (PET-MAD or PET-OMat) where that lies near the starting structure, and from the starting structure too where the guess goes far. A few collinear magnetic orders are tried wherever a moment survives, and the relaxation keeps the starting symmetry unless such an order lowers it. All this is at 0 K, for perfectly ordered crystals, without zero-point energy, spin–orbit coupling, a Hubbard U or long-range dispersion forces."}, "structure": {"cell": {"a": 11.234, "b": 9.024, "c": 5.621}, "sites": [["Os", "4c", 0, 0.0379, 0.25], ["Os", "4c", 0, 0.5759, 0.25], ["Os", "8d", 0.2452, 0.1868, 0.2376], ["Si", "8d", 0.0738, 0.2055, 0.9437], ["Si", "8d", 0.1303, 0.3928, 0.3957], ["Si", "8d", 0.1815, 0.0634, 0.5905]], "relaxed_in": "PBE", "starting_structure": "a calculated one from the Materials Project", "before_relaxation": {"space_group": "Pbcn", "cell": {"a": 11.195, "b": 8.966, "c": 5.598}, "sites": [["Os", "4c", 0, 0.0371, 0.25], ["Os", "4c", 0, 0.577, 0.25], ["Os", "8d", 0.2448, 0.1872, 0.2374], ["Si", "8d", 0.0745, 0.2043, 0.9418], ["Si", "8d", 0.1312, 0.3951, 0.397], ["Si", "8d", 0.1809, 0.0633, 0.5894]]}}, "values": {"volume_Å3_per_atom": 14.25, "density_g_per_cm3": 10.83, "formation_energy_eV_per_atom": -0.435, "band_gap_eV": 0.84, "least_direct_gap_eV": 0.84, "magnetic_order": "none"}, "notes_on_the_results": {"notes": ["Relaxed Os₂Si₃: space group Pbcn, 40 atoms in the primitive cell, 14.25 Å³ per atom, 10.83 g/cm³", "Neighbours: Os1 has 8 Si at 2.41 to 2.81 Å and 4 Os (2 at 2.89 and 2 at 3.07 Å). Os2 has 6 Si (2 at 2.35, 2 at 2.40 and 2 at 2.49 Å) and 4 Os (2 at 3.03 and 2 at 3.13 Å). Os3 has 7 Si at 2.39 to 2.54 Å and 4 Os (1 at 3.03, 2 at 3.04 and 1 at 3.07 Å). Si1 has 5 Os at 2.40 to 2.59 Å and 3 Si (1 at 2.66, 1 at 2.74 and 1 at 2.83 Å). Si2 has 4 Os at 2.35 to 2.49 Å and 2 Si at 2.75 and 2.84 Å. Si3 has 5 Os at 2.39 to 2.81 Å and 4 Si at 2.66 to 2.84 Å.", "Formation energy: −0.435 eV per atom, from hcp Os (space group P6_3/mmc) and Si (space group Fd-3m).", "Magnetism: no moments survive from a start with parallel spins.", "Band gap (PBE): 0.84 eV, direct, at Γ."]}, "run_times": {"this_calculation": ["The learned potential PET-MAD, first guess at the structure, which DFT may not use (40 atoms): 28 s on 4 vCPUs (AMD EPYC).", "PBE single point, 2 runs (40 atoms): 36 s (64 k-points) and 1.7 min (16 k-points, spin-polarised) on 4 vCPUs.", "PBE single point (40 atoms, 72 k-points): 14 s on 16 vCPUs (AMD EPYC).", "PBE relaxation (40 atoms, 32 k-points, 6 steps): 14 s on 16 vCPUs (AMD EPYC).", "PBE single point with band energies, 3 runs (40 atoms, 54 k-points): from 8 s (bands at 6 k-points) to 56 s (bands at 69 k-points) on 16 vCPUs (AMD EPYC), summing to 73 s.", "Together these used 38 vCPU-minutes."]}}